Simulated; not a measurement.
{"formula": "BiInMoO6", "space_group": "P-31c", "property": "orbital make-up of the electronic states", "method": {"name": "r²SCAN, with Löwdin's projections of the states", "program": "our DFT code", "known_error": "In our tests on 61 crystals, our DFT code and VASP agreed within 0.05 eV on a centre and 1 point on a share nine times in ten, but another choice of orbitals often changes a share by 10 to 60% of itself, and typically moves a centre by 0.1 eV, or by 0.3 for an early metal's d and 0.7 for a metal's p."}, "notes": ["Our DFT code projects the states on free atoms' orbitals, made orthogonal by Löwdin's method, and our own script averages over energy, so counts and shares are approximate.", "A shell's centre is the mean energy of the middle 80% of its filled states, over all its element's atoms, and its marks are the means around their 10% and 90% points. Its count includes its share of the bonds, so a formally empty shell has one too.", "What a shell has below the lowest energy that is counted, as in the 2s bands of N, O and F, is left out, so its count can be short.", "Energies are from the valence-band top, and states are counted down to −12 eV, or −17 for Bi 6s and In 5s. A shell may have gaps between its marks, so its centre is a mean and needn't be a level. Weight in a distant band can pull a mark far out, and the centre too.", "The shares of the highest filled and the lowest empty state are means over any states that are degenerate with them. Those within 0.3 eV can differ, since a flatter band nearby can outweigh that state.", "The rest of the states lies in shells that aren't named, such as most elements' outer s, or in no orbital, as between the atoms. Most metals' empty p shells aren't projected on, so their neighbours' counts and shares take in part of that weight.", "These states are calculated without spin–orbit coupling, which would split Bi 6p and In 5p."], "structure": {"cell": {"a": 5.397, "c": 9.667}, "sites": [["Bi", "2b", 0, 0, 0], ["In", "2c", "1/3", "2/3", 0.25], ["Mo", "2d", "2/3", "1/3", 0.25], ["O", "12i", 0.0316, 0.3798, 0.6376]], "relaxed_in": "r²SCAN", "starting_structure": "a calculated one from the Alexandria database"}, "values": {"filled_shells": {"Bi 6s": {"electrons_per_atom": 1.8, "centre_eV": -8.66, "lower_mark_eV": -10.1, "upper_mark_eV": -1.1}, "Bi 6p": {"electrons_per_atom": 1.1, "centre_eV": -4.43, "lower_mark_eV": -6.1, "upper_mark_eV": -2.4}, "In 5s": {"electrons_per_atom": 0.5, "centre_eV": -5.67, "lower_mark_eV": -6.6, "upper_mark_eV": -3.1}, "In 5p": {"electrons_per_atom": 0.7, "centre_eV": -4.21, "lower_mark_eV": -6.0, "upper_mark_eV": -2.1}, "Mo 4d": {"electrons_per_atom": 3.3, "centre_eV": -5.07, "lower_mark_eV": -6.3, "upper_mark_eV": -2.8}, "O 2p": {"electrons_per_atom": 4.9, "centre_eV": -3.15, "lower_mark_eV": -5.8, "upper_mark_eV": -1.3}}, "shares_within_0.3_eV_of_the_valence_band_top_percent": {"O 2p": 77, "Bi 6s": 17, "Mo 4d": 1, "In 5p": 1, "Bi 6p": 1, "the rest": 3}, "shares_within_0.3_eV_of_the_conduction_band_bottom_percent": {"Mo 4d": 61, "O 2p": 17, "Bi 6p": 13, "In 5s": 5, "In 5p": 1, "the rest": 3}, "shares_of_the_highest_filled_state_percent": {"O 2p": 79, "Bi 6s": 18, "In 5p": 1, "the rest": 3}, "shares_of_the_lowest_empty_state_percent": {"Mo 4d": 63, "Bi 6p": 15, "O 2p": 12, "In 5s": 6, "In 5p": 1, "the rest": 3}}, "ground_state": {"method": "r²SCAN", "program": "our DFT code", "energy_above_hull_meV_per_atom": 134, "magnetic_order": "none"}, "notes_on_the_results": {"notes": ["The remaining notes are on the crystal's structure and ground state.", "At its size, the gap in r²SCAN is typically 20 to 40% too narrow, by our tests, and can be under half the real one."]}, "run_times": {"this_property": ["Our DFT code, r²SCAN single point with density of states (18 atoms, 108 k-points, 864-point k-mesh for the density of states): 15 s on 16 vCPUs (AMD EPYC)."]}}